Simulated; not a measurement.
{"formula": "KH", "space_group": "Fm-3m", "property": "refractive index and optical absorption", "method": {"name": "r²SCAN by independent particles, moved to HSE06's gap, without excitons, local fields, phonons or spin–orbit coupling", "program": "dft", "known_error": "In our tests on 54 crystals with direct gaps over 1.2 eV, it missed the refractive index measured below the gap by 3% on average, while Abbe numbers were about a quarter too high, and absorption near the edge was often only half the measured."}, "notes": ["The remaining notes are on the crystal's structure and ground state.", "The gap in r²SCAN is typically 20 to 30% too narrow, by our tests."], "caution": "The crystal's structure or ground state is in some doubt; see the notes after the results.", "structure": {"cell": {"a": 5.658}, "sites": [["K", "4a", 0, 0, 0], ["H", "4b", 0.5, 0.5, 0.5]], "relaxed_in": "r²SCAN", "starting_structure": "a measured one from the Crystallography Open Database"}, "values": {"refractive_index_at_long_wavelengths": 1.58, "electronic_permittivity": 2.49, "refractive_index_at_589_nm": 1.62, "abbe_number": 18, "onset_of_direct_absorption_at_1_per_μm_eV": 4.5, "onset_above_band_gap_eV": 0.0, "onset_of_direct_absorption_at_10_per_μm_eV": 4.59, "direct_absorption_at_589_nm_per_μm": 0, "efficiency_of_an_ideal_solar_cell_0.5_μm_thick_by_direct_absorption_percent": 0.0}, "measured": ["Measured: refractive index 1.453 (at 589 nm, 298 K)."], "ground_state": {"method": "r²SCAN", "program": "dft", "energy_above_hull_meV_per_atom": 0, "magnetic_order": "none"}, "notes_on_the_results": {"notes": ["Every transition is moved up by 0.62 eV, which makes the least direct gap 4.50 eV, as in HSE06. That is also its band gap.", "The transition across r²SCAN's least direct gap, at L, is allowed: its Kane energy 2|p|²/m is 2.8 eV, as a mean over polarisations.", "Up to 11 eV, the mean ε₂, smoothed, has peaks of 3.4 at 5.9 eV, 4.5 at 6.7 eV, 3.0 at 9.0 eV and 1.2 at 10.6 eV.", "The onsets share the error of HSE06's gap. In our tests on crystals other than halides to which it gave 4 to 6 eV, HSE06 missed 14 measured band gaps by 0.4 eV on average, nearly always too narrow, and 28 edges of absorption by as much, either way.", "The remaining notes are on the crystal's structure and ground state.", "Learned potentials relaxed some other structures of this formula and put them higher, and DFT didn't calculate them, so one may still be lower."]}, "run_times": {"this_property": ["HSE06 single point with band energies (2 atoms, 5×5×5 k-mesh, bands at 1 k-point): 6 s on 16 vCPUs (AMD EPYC).", "r²SCAN single point with independent-particle optics, 2 runs (2 atoms, 7×7×7 k-mesh): 2 s (1 k-point for the optics, 6 empty bands) and 5 s (10 empty bands) on 4 vCPUs.", "Together these used 2.1 vCPU-minutes."]}}